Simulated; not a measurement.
{"formula": "Y3SI7", "space_group": "P3m1", "property": "relaxed structure and formation energy", "method": {"name": "r²SCAN+rVV10", "program": "our DFT code", "known_error": "On layered crystals in our tests, it missed measured formation enthalpies by 0.08 eV per atom and volumes by 1.9% on average. Its competing phases and elements may have used any of our builds. Put on one zero, their energies agreed within 0.13 meV per atom in nine of ten, but about one magnetic run in fifty ended in another state."}, "notes": ["A learned potential took the relaxation's first steps, and DFT finished it. No distortion of lower symmetry was looked for, except any that an order of spins or orbitals brings, so the crystal may be unstable against one.", "The values with spin–orbit coupling rest on a further run, with no atom moved. All the others leave it out. In our tests on six compounds, our DFT code and VASP differed by 0.01 eV per atom on average in the coupling's effect on the formation energy.", "The hull is built from a list of measured and predicted phases of these elements, in the same method. Most of those were relaxed by a learned potential and then loosely by DFT, which in a few left the potential's cell as it was.", "In our tests the cohesive energies of 22 transition metals missed by 0.4 eV per atom on average, and a compound carries its elements' errors in proportion.", "A label such as I1 counts that element's sites, in the structure's order.", "Our list of phases has no other structure of this formula, so none was compared.", "The gap of a halide in r²SCAN+rVV10 is typically 25 to 35% too narrow, by our tests.", "With spin–orbit coupling a gap in r²SCAN+rVV10 is usually too narrow, so it needn't be nearer the real one than the gap without."], "values": {"formation_energy_eV_per_atom": -1.72, "energy_above_hull_meV_per_atom": 28, "cohesive_energy_eV_per_atom": 4.11, "band_gap_eV": 2.83, "gap_is_direct": false, "least_direct_gap_eV": 2.84, "density_g_per_cm3": 4.57, "volume_Å3_per_atom": 39.24, "magnetic_order": "none", "formation_energy_with_spin_orbit_eV_per_atom": -1.704, "band_gap_with_spin_orbit_eV": 2.5, "least_direct_gap_with_spin_orbit_eV": 2.5, "dimensions_of_bonding": 2, "is_polar": true, "nearest_neighbours_Å": {"Y–S": 2.64, "Y–I": 3.03}, "neighbours": {"Y": "1 S at 2.64 Å and 5 I (2 at 3.03, 2 at 3.04 and 1 at 3.17 Å) [YSI₅ octahedron, angles 87 to 98°]", "S": "3 Y at 2.64 Å", "I1": "3 Y at 3.17 Å", "I2": "2 Y at 3.04 Å (96° apart)", "I3": "2 Y at 3.03 Å (83° apart)"}, "lowest_mixture_of_other_formulas": [{"formula": "YI3", "space_group": "R-3", "share_of_atoms": 0.727, "formation_energy_eV_per_atom": -1.624, "structure_is_from": "the Materials Project"}, {"formula": "YSI", "space_group": "Pmmn", "share_of_atoms": 0.273, "formation_energy_eV_per_atom": -2.079, "structure_is_by_analogy": true}], "energy_above_that_mixture_meV_per_atom": 28}, "structure": {"cell": {"a": 8.514, "c": 6.876}, "sites": [["Y", "3d", 0.157, 0.843, 0], ["S", "1a", 0, 0, 0.1836], ["I", "1b", "1/3", "2/3", 0.7376], ["I", "3d", 0.5006, 0.4994, 0.2423], ["I", "3d", 0.8326, 0.1674, 0.7303]], "relaxed_in": "r²SCAN+rVV10", "before_relaxation": {"source": "a calculated one from the Alexandria database", "space_group": "P3m1", "cell": {"a": 8.633, "c": 7.706}, "sites": [["Y", "3d", 0.1566, 0.8434, 0], ["S", "1a", 0, 0, 0.1607], ["I", "1b", "1/3", "2/3", 0.7642], ["I", "3d", 0.4976, 0.5024, 0.2186], ["I", "3d", 0.8338, 0.1662, 0.7589]]}}, "notes_on_the_results": {"notes": ["Through its 1 S and 5 I, Y shares edges with 4 Y.", "The strongest bonds, judged by their lengths, form layers, and the shortest contact between those is I–I at 4.15 Å.", "The formation energy is relative to hcp Y (ferromagnetic in r²SCAN+rVV10, unlike the real metal; the moments lower that metal by about 40 meV per Y atom), orthorhombic S₈ and solid I₂.", "No moments survive from a start with parallel spins.", "The band gap is indirect, from a point near k = (0.09, 0.07, 0) to Γ. At their nearest, the two edges' k-points lie 0.12 Å⁻¹ apart. The least direct gap lies at Γ. Here k is in the reciprocal axes of the conventional cell."]}, "run_times": {"relaxation_and_ground_state": ["The learned potential PET-MAD, first guess at the structure, which DFT may not use (11 atoms): 13 s on 4 vCPUs (Intel Xeon).", "Our DFT code, r²SCAN+rVV10 single point, 2 runs (11 atoms): 16 s (18 k-points) and 41 s (36 k-points, spin-polarised) on 4 vCPUs (Intel Xeon).", "Our DFT code, r²SCAN+rVV10 relaxation, 2 runs (11 atoms): 11 s (36 k-points, 6 steps) and 11 s (150 k-points, 2 steps) on 16 vCPUs.", "Our DFT code, r²SCAN+rVV10 single point with band energies (11 atoms, 36 k-points, bands at 50 k-points): 14 s on 16 vCPUs (Intel Xeon).", "Our DFT code, r²SCAN+rVV10 single point with band energies, 3 runs (11 atoms, 36 k-points): from 22 s (bands at 4 k-points) to 60 s (bands at 21 k-points) on 4 vCPUs (Intel Xeon), summing to 2.3 min.", "Our DFT code, r²SCAN+rVV10+SOC single point with band energies, 2 runs (11 atoms, 18 k-points): 20 s (with a search for the band edges over many further k-points) and 26 s (bands at 10 k-points) on 16 vCPUs (Intel Xeon).", "Together these used 36 vCPU-minutes."]}}